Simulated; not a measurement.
{"formula": "CrMnSb2", "space_group": "P-3m1", "property": "Mössbauer parameters", "of": {"nucleus": "121Sb"}, "method": {"name": "r²SCAN", "program": "dft", "known_error": "In our tests its isomer shifts missed 16 measured ones by 0.5 mm/s on average, and its quadrupole couplings missed 83 measured ones of various elements, three of them Sb's, by 10% in the median."}, "notes": ["The parameters are for atoms at rest. Velocities are for the γ ray of 37.13 keV. The coupling is eQVzz, for the ground level's tabulated quadrupole moment Q of −543 mb (Stone, IAEA, INDC(NDS)-0833, 2021).", "The hyperfine field rests on the calculated magnetic order, leaves out its orbital and dipolar parts, and isn't given as a value. At Sb in Pd₂MnSb it was 15% too large (Phys. Rev. C 13, OSTI 7362589).", "The isomer shift is against InSb, from the density at the nucleus by a straight line that is fitted to the measured shifts of 16 sites. In our tests that line put InSb itself at +0.47 mm/s, and not at zero. How well it ranks similar crystals hasn't been tested.", "Spin–orbit coupling is left out, which can move the gradients at and beside Sb. In our tests it moved some heavy elements' by next to nothing, and Bi's in Bi₂Se₃ by over half.", "The gradients are those of the magnetic state, whose order, uneven filling of the orbitals or slight distortion can give a site a gradient or an asymmetry that the structure's symmetry forbids.", "The remaining notes are on the crystal's structure and ground state.", "r²SCAN puts the magnetic metals Cr, Fe and Co too low in energy beside many of their compounds, so one that has been made can seem unstable, most of all where that element is among its competing phases.", "r²SCAN can give a metal moments that are too large, or that the real one lacks, and can choose the wrong order."], "structure": {"cell": {"a": 4.064, "c": 6.058}, "sites": [["Cr", "1a", 0, 0, 0], ["Mn", "1b", 0, 0, 0.5], ["Sb", "2d", "1/3", "2/3", 0.2463]], "relaxed_in": "r²SCAN", "starting_structure": "a calculated one from the Materials Project"}, "values": {"sites": {"Sb": {"isomer_shift_mm_per_s": 0.46, "quadrupole_coupling_mm_per_s": -0.64, "Vzz_1e21_V_per_m2": 1.45, "asymmetry": 0, "Vzz_axis": "along c", "contact_hyperfine_field_T": null}}}, "ground_state": {"method": "r²SCAN", "program": "dft", "energy_above_hull_meV_per_atom": 5, "magnetic_order": "ferromagnetic"}, "notes_on_the_results": {"notes": ["At Sb the calculation gives a contact hyperfine field of +3.9 T, counted as positive along the crystal's net spin moment.", "By Löwdin's projections, Sb's valence shell holds 1.70 s and 3.84 p electrons, of which the p orbital along the axis of Vzz holds 1.28 electrons, and the two across it 1.28 each on average. These counts move charge from anions to cations, so they compare only between sites with like neighbours, and to about 0.03 electron. In our tests an imbalance of under 0.2 electron followed the gradient poorly. In a few test crystals an s electron was worth about −19 mm/s of shift, and a p electron +1."]}, "run_times": {"this_property": ["r²SCAN single point with electric field gradients, 2 runs (4 atoms, spin-polarised): 42 s (5,600 k-points) and 50 s (14,592 k-points) on 16 vCPUs (AMD EPYC).", "r²SCAN single point (4 atoms, 2,816 k-points, spin-polarised): 34 s on 16 vCPUs (AMD EPYC).", "Together these used 34 vCPU-minutes."]}}